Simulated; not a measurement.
{"subject": "Diffusion of one W adatom on Al(111) with Sb in a quarter of its top layer", "series": ["Adatoms on Al(111) with Sb in a quarter of its top layer, in which the adatom changes", "W adatoms on Al(111), with a solute in a quarter of its top layer, in which the solute changes"], "substrate": "The cell has Al₆₀Sb₄ and one adatom, in 11.28 × 11.28 Å at 60°, and is 22.4 Å high. It was cut from the fcc crystal (a = 3.990 Å in r²SCAN+rVV10), with close-packed rows along x, and its lowest 32 atoms are held. The added element's arrangement is a chosen model, p(2×2), and wasn't compared with others, such as mixed, clustered or misfitted ones. The clean slab was relaxed in each semilocal method, also from one random shake, which found nothing lower by over 0.02 eV. No other reconstruction was tried, whatever the real face does.", "method": {"r²SCAN+rVV10": "Plane-wave PAW in the DFT code, with a cutoff of 450 eV (the middle of a smooth one), 3 × 3 k-points centred on Γ, Gaussian smearing of 0.15 eV extrapolated to zero, and a dipole correction. Spin is collinear, with a free moment. Each site and saddle is converged to 0.03 eV/Å on DFT's own forces, and each saddle's DFT curvature along its path is negative or nearly zero, unless a doubt says otherwise. Forces had an SCF tolerance of 1e-6 eV an atom, which is looser than the default. Each energy had the default, and the program's search for lower electronic states.", "PBEsol": "Converged in the same way at its own lattice constant (+0.6%), with a cutoff of 420 eV. Its points began at r²SCAN+rVV10's, and it had no search of its own for other sites or paths.", "RPBE": "Converged in the same way at its own lattice constant (+1.9%), with a cutoff of 420 eV. Its points began at r²SCAN+rVV10's, and it had no search of its own for other sites or paths.", "search": "The learned potential PET-MAD-S v1.6.0 and then PET-OMat-S v1.0.0, corrected to this case's 7 r²SCAN+rVV10 points, proposed the structures. From 8 unlike places it found 0 sites and traced 0 paths between sites. Exchange with the surface's atoms isn't covered. Every energy here is DFT's, but which sites a saddle joins, and the stability of each point in other directions, rest on that corrected potential.", "left_out": "The energies have no zero-point or thermal part, and no spin–orbit coupling. The cell is neutral, and the surface has no defects but those named."}, "known_errors": ["No measurement on a strained, capped, alloyed or partly covered metal was compared. Against 87 measured barriers on flat faces, mostly of metals, r²SCAN+rVV10's median error is 26% (0.08 eV), more often too high than too low, which misses our mark of 20%. Between cases that share an adatom or a substrate and differ by over 0.1 eV, it has the right order in 169 of 186 pairs, with a mean error of 47% of the mean difference. The measurements have errors too, and those of different laboratories sometimes differ severalfold. On the 67 that all three have, the median errors are 25% in r²SCAN+rVV10, 26% in PBEsol and 19% in RPBE.", "Against 26 measured adsorption energies of metal atoms, nearly all on metals, r²SCAN+rVV10's median error is 26% (0.53 eV; always guessing the measured median gives 15%), and it binds too strongly in 21. That misses our mark of 10%.", "A harder search from other starts, begun on another potential, was made for 24 random cases of this sort. It changed none of 31 barriers by over 0.03 eV, and 2 more had a value in only one of the searches. Rearranged structures are only met by chance, and it met one over 0.1 eV below the usual search's lowest in 1 of those cases. In one its lowest site was 1.6 eV (20%) higher.", "In 15 random cases on flat metals, two more layers with a finer k-mesh and more vacuum changed barriers by a mean of 0.01 eV (2% of their mean size) and at most 0.03 eV, and adsorption energies by a mean of 0.04 eV (1% or less of their mean size) and at most 0.14 eV. In 1 case the larger cell gave no barrier. In one more the two cells' lowest sites were unlike structures, 2.8 eV apart.", "In 11 random cases on flat metals, a wider cell changed barriers by a mean of 0.01 eV (3% of their mean size) and at most 0.07 eV, and adsorption energies by a mean of 0.04 eV (1% of their mean size) and at most 0.11 eV. In one more the two cells' lowest sites were unlike structures, 1.1 eV apart."], "meanings": "An adsorption energy is from the clean slab and the free atom, and is negative where the atom binds. A barrier for hopping is the highest saddle on the lowest route that was found from the adatom's lowest site to a copy of it, less that site's energy. A structure counts as rearranged, and not as a site, if an atom of the slab has left its place, or if the adatom lies over 2 Å below where it would touch the slab from above (by covalent radii).", "energies_eV": {"adsorption energy in the rearranged structure": {"r²SCAN+rVV10": -8.797, "PBEsol": -9.182, "RPBE": -8.203}}, "not_found": ["r²SCAN+rVV10 has no barrier for hopping in the easiest direction, as the starts that were followed sank or reacted on the learned potential. That is no proof that DFT has no site on the surface."], "agreement_between_methods": ["They agree on the sign of each energy that more than one of them gives."], "sites_and_saddles_in_r²SCAN+rVV10": {"rearranged structure": {"nearest_neighbours_A": "1 Al at 2.62, 1 Al at 2.64, 2 Al at 2.66, 1 Al at 2.67, 1 Al at 2.68, 2 Al at 2.72, 1 Sb at 2.81", "height_over_the_clean_slab's_outermost_atom_A": -1.22, "most_displaced_atom_of_the_slab": "Sb, by 2.27 Å, with its neighbours 1 Al at 2.73, 1 W at 2.81, 1 Al at 2.86, 1 Al at 2.89 Å", "adatom's_Hirshfeld_moment_muB": 0.0, "change_in_the_work_function_eV": 0.03, "atoms_around_the_adatom_A": "W 0.00 0.00 0.00; Al -1.36 -0.81 -2.08; Al 0.08 1.60 -2.09; Al 2.62 -0.37 0.21; Al 1.57 2.14 0.22; Al 1.41 -0.88 -2.09; Al -1.22 2.37 0.26; Al -2.70 0.16 0.22; Al -1.49 -2.26 0.26; Sb 0.83 -2.10 1.67; Al 0.06 -3.30 -2.00; Al -2.78 1.69 -2.07; Al 2.95 1.59 -2.04"}}, "clean_surface": {"work_function_eV": {"r²SCAN+rVV10": 4.43, "PBEsol": 4.37, "RPBE": 4.22}}, "free_atom": {"moment_muB": {"r²SCAN+rVV10": 6.0, "PBEsol": 6.0, "RPBE": 6.0}, "note": "Each is that method's lowest state, while the real atom has 4 unpaired electrons (by ASE's table)."}, "run_times": ["r²SCAN+rVV10 relaxation of a bulk metal in the DFT code (1 atoms): 7 s on 8 vCPUs (AMD EPYC).", "r²SCAN+rVV10 relaxation of a clean slab (64 atoms): 95 s on 16 vCPUs (AMD EPYC).", "search for sites and paths on the learned potential PET-MAD-S v1.6.0 (65 atoms): 106 s on 8 vCPUs (Intel Xeon).", "r²SCAN+rVV10 single points that steer the search in the DFT code, 3 runs (65 atoms): 12 to 21 s each on one H100.", "search for sites and paths on the learned potential PET-OMat-S v1.0.0, corrected to the DFT points so far, 3 runs (65 atoms): 33 to 146 s each on 8 vCPUs (AMD EPYC, Intel Xeon).", "r²SCAN+rVV10 points that settle a minimum, and its search for lower states, in the DFT code (65 atoms): 40 s on one H100.", "r²SCAN+rVV10 single point of a clean slab, with the search for lower states, in the DFT code (64 atoms): 18 s on one H100.", "r²SCAN+rVV10 states of a free atom in the DFT code (1 atoms): 31 s on 8 vCPUs (AMD EPYC).", "PBEsol relaxation of a bulk metal in the DFT code (1 atoms): 5 s on 8 vCPUs (AMD EPYC).", "PBEsol relaxation of a clean slab, 2 runs (64 atoms): 8 to 15 s each on one H100.", "PBEsol single point of a clean slab, with the search for lower states, in the DFT code (64 atoms): 14 s on one H100.", "PBEsol states of a free atom in the DFT code (1 atoms): 13 s on 8 vCPUs (AMD EPYC).", "PBEsol points that settle a minimum, and its search for lower states, in the DFT code (65 atoms): 25 s on one H100.", "RPBE relaxation of a bulk metal in the DFT code (1 atoms): 6 s on 8 vCPUs (AMD EPYC).", "RPBE relaxation of a clean slab, 2 runs (64 atoms): 12 to 14 s each on one H100.", "RPBE single point of a clean slab, with the search for lower states, in the DFT code (64 atoms): 16 s on one H100.", "RPBE states of a free atom in the DFT code (1 atoms): 13 s on 8 vCPUs (AMD EPYC).", "RPBE points that settle a minimum, and its search for lower states, in the DFT code (65 atoms): 20 s on one H100."]}